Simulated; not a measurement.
{"formula": "Co", "space_group": "P6_3/mmc", "property": "sound speeds, the Debye temperature, and rough estimates of the thermal conductivity", "method": {"name": "Christoffel's equation for sound, starting from the crystal as relaxed in rVV10", "program": "VASP 6.6.1", "run_in": "rVV10", "by_quantity": ["Debye temperature, longitudinal speed of sound, transverse speed of sound: rVV10, from the elastic constants"], "in_general": "The elastic constants, from strained cells in the ground state's own method, give the speeds and the Debye temperature. Cahill's model gives the conductivity of a glass, and Slack's formula a rough one for the crystal, with no scattering calculated and the anharmonicity guessed from Poisson's ratio. In our test on 51 measured crystals, with r²SCAN's elastic constants, Slack's was typically off by a factor of 2.6, either way. The ground state's own program gives the stresses. Our own scripts fit the elastic constants to them, and apply the published formulas."}, "values": {"longitudinal_sound_speed_of_a_polycrystal_in_km/s": 6.32, "shear_sound_speed_of_a_polycrystal_in_km/s": 3.42, "Debye_mean_of_the_sound_speeds_in_km/s": 3.8, "highest_sound_speed_in_any_direction_in_km/s": 6.8, "lowest_sound_speed_in_any_direction_in_km/s": 3.27, "acoustic_impedance_of_a_polycrystal_in_MRayl": 56.3, "Debye_temperature_from_the_elastic_constants_in_K": 509, "least_lattice_thermal_conductivity_at_300_K_by_Cahill's_model_in_W/(m_K)": 1.23, "lattice_thermal_conductivity_at_300_K_by_Slack's_formula_in_W/(m_K)": null}, "structure": {"cell": {"a": 2.504, "c": 4.049}, "sites": [["Co", "2c", "1/3", "2/3", 0.25]], "relaxed_in": "rVV10", "starting_structure": "a measured one from the Crystallography Open Database"}, "notes_on_the_results": {"notes": ["Sound, from the elastic constants by VASP's rVV10: in a polycrystal 6.32 km/s lengthwise and 3.42 in shear, from a bulk modulus of 217 GPa, a shear modulus of 104 GPa and a density of 8.90 g/cm³. Its acoustic impedance is 56.3 MRayl.", "The three waves' speeds in km/s are 6.40, 3.27 and 3.27 along a; 6.80, 3.27 and 3.27 along c. Over all directions they range from 3.27 to 6.80.", "Debye temperature: 509 K, from a mean speed of 3.80 km/s, which is over the single crystal's directions and weights the slowest waves most.", "Cahill's model gives 1.23 W/(m K) at 300 K for the conductivity that its lattice would have as a glass, which is roughly the least that it could have.", "In rVV10 it is a metal, whose electrons carry and scatter heat, so Slack's estimate is left out."]}, "run_times": {"this_calculation": ["The learned potential PET-OMat, finite-difference Hessian to precondition DFT's relaxation, 5 runs (2 atoms): 1 to 7 s each on 4 vCPUs (AMD EPYC), summing to 16 s.", "VASP, rVV10 relaxation in a fixed cell for the elastic constants, 5 runs (2 atoms, 20,480 k-points, spin-polarised): from 2.3 min (1 step) to 71 min (3 steps) on 16 vCPUs, summing to 2.1 h.", "Together these used 34 vCPU-hours."]}}